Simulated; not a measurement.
{"formula": "K2LiGaF6", "space_group": "Fm-3m", "property": "point defect", "of": {"defect": "Mg on Li's site"}, "method": {"name": "r²SCAN supercell at one k-point, searched from several starting structures in PBEsol, corrected for its size, and set against HSE06's band edges", "program": "VASP 6.6.1, with our DFT code for the band edges and the permittivity, and pydefect 0.10.1 for the correction"}, "notes": ["Charges from +1 to −1 were calculated, in a supercell of 60 atoms whose images lie 9.7 Å apart. There, at one mean-value k-point, away from Γ, VASP relaxed ten defect structures with PBEsol, and then, with r²SCAN, the best at each charge that the defect held. A relaxation stops, often at its first step in the second functional, once it is predicted to gain under 4 meV more in the first or 8 meV in the second, and that gain is counted. One that runs out of steps may have up to 50 meV left. The size correction (after Kumagai and Oba) uses a static permittivity of 7.3.", "The remaining notes are on the crystal's structure and ground state.", "The gap of a halide in r²SCAN is typically 25 to 35% too narrow, by our tests."], "caution": "Some of these results are doubtful; see the notes after them.", "structure": {"cell": {"a": 7.926}, "sites": [["K", "8c", 0.25, 0.25, 0.25], ["Li", "4a", 0, 0, 0], ["Ga", "4b", 0.5, 0.5, 0.5], ["F", "24e", 0.2604, 0, 0]], "relaxed_in": "r²SCAN", "starting_structure": "a calculated one from the Materials Project"}, "values": {"host_band_gap_eV": 9.03, "stable_charges": [1, 0], "further_charges_may_be_stable": true, "transition_levels": [{"charges": "+1/0", "above_valence_band_eV": null, "below_conduction_band_eV": null}], "formation_energy_with_fermi_level_at_valence_band_top_eV": {"+1": -5.54, "0": null, "-1": 10.38}, "formation_energy_with_fermi_level_in_mid_gap_eV": -1.02, "growth_for_these_energies": {"favours_the_defect": "most", "chemical_potentials_from_elements_at_0_K_eV": {"Mg": -3.66, "Li": -2.73}, "in_equilibrium_with": ["elemental Ga", "solid K₂GaF₅ (structure by analogy)", "solid KGaF₄ from the Materials Project", "solid KMgF₃ from the Materials Project"]}, "unpaired_electrons": {"+1": 0, "0": 1}}, "ground_state": {"method": "r²SCAN", "program": "our DFT code", "energy_above_hull_meV_per_atom": 0, "magnetic_order": "none"}, "notes_on_the_results": {"notes": ["Aligned by the mean electrostatic potential, HSE06's valence-band top lies 1.11 eV below r²SCAN's, and its conduction-band bottom 0.34 eV above r²SCAN's, whose gap is 7.58 eV with the supercell's settings. Unless it is said below, a deep level stays put while those edges move, so its depth changes by that edge's shift.", "It isn't known whether the defect can turn negative.", "At a charge of +1, it has 6 F at 1.99 Å, where Li had 6 F at 2.06 Å. At a charge of 0 the defect has the localised electron. 52% of its orbital is on one Ga, with 42% in all on six F nearby. The Ga's 6 bonds to F, of 1.89 to 1.97 Å, lengthen by between 0.13 and 0.26 Å.", "The following capture's numbers are only for information, and aren't settled, since the energy of one of its two charges isn't. At a charge of 0 the defect can capture a hole from the valence-band top, which frees 6.88 eV. The atoms then move, by 2.7 amu^½ Å in mass-weighted distance, and give 2.67 eV to phonons, so the emission peaks at 4.20 eV. Of that relaxation, 0.70 eV is the correction for the cell's size, mostly for the ions' polarisation beyond it. The motion and its forces are only those within the cell. By the forces that set off that motion, the phonons' mean energy is 53 meV, and so the Huang–Rhys factor is 50. That makes the band 0.89 eV wide at half its height in the cold, and 1.01 eV at 300 K. The two states' parabolas cross 1.7 eV up, which is the classical barrier to capture without light. Any error in HSE06's gap passes into these energies.", "Where this defect's charge is −1, an atom has left its site, or a carrier lies some way off, so the defect has no clear centre. The size correction's point charge is then put at whichever of several places, among the defect's parts, makes the correction largest. One point charge describes so extended a defect only roughly, so that energy and its levels are less sure.", "At a charge of 0 the electron is loosely trapped. In our tests such ones came out up to 1.1 eV deeper than in HSE06, so that charge's energy and levels aren't settled.", "These numbers aren't settled, and are only for information. With the Fermi level at the valence-band top, the formation energy came out at 1.34 eV at a charge of 0. A localised carrier's energy is from an orbital of the distorted cell without it, and moves with its band edge from r²SCAN to HSE06. Counted from the valence-band top, the runs put the level (+1/0) at 6.88 eV.", "F₂ is taken as no richer than at 1000 K and 1 bar, and all else is at 0 K. With the Fermi level less than 5.54 eV above the valence-band top its energy is below zero, so it would form until it had pushed the Fermi level back.", "Only the nearest neighbours are listed, so longer bonds may be left out. HSE06 often makes so wide a gap too narrow, by a few tenths of an eV or, in the widest, by over 2 eV, so levels may lie further from one edge or both than is given, and one just inside the true gap may be missed. The edges' error also passes into the formation energies of charged states, and of those with a shallow or localised carrier."], "on_the_method": {"known_error": "Twenty donors' levels were 0.15 eV from measured ones on average, but the seven deeper than 0.1 eV were 0.4 off and the worst 1.4; formation energies were 0.5 eV off for Schottky and Frenkel pairs, nearly all in halides, and a like calculation of neutral oxygen vacancies was 0.8 eV off."}}, "run_times": {"this_property": ["Our DFT code, r²SCAN single point (10 atoms, 4×4×4 k-mesh): 4 s on 4 vCPUs (Intel Xeon 6975P-C).", "Our DFT code, HSE06 single point (10 atoms, 4×4×4 k-mesh): 14 s on 16 vCPUs (Intel Xeon).", "Our DFT code, r²SCAN single point with band energies (10 atoms, 5×5×5 k-mesh, bands at 4 k-points): 8 s on 4 vCPUs (Intel Xeon).", "Our DFT code, r²SCAN DFPT Γ-point phonons, permittivity and Born charges with their ground state (10 atoms, 4×4×4 k-mesh, further k-points of its own for the field's response): 56 s on 4 vCPUs (Intel Xeon).", "pydefect, finite-size charge corrections, 13 runs: 2 to 3 s each on 4 vCPUs (Intel Xeon), summing to 33 s.", "Its runs, timed or not, include those on the perfect crystal, and any on an element, but not those behind its hull of competing phases."]}}